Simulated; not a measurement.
{"formula": "CsKNa2Li12Si4O16", "space_group": "I4/m", "property": "Seebeck coefficient against doping and temperature", "of": {"carriers": "holes"}, "method": {"name": "Boltzmann equation at a constant relaxation time, on r²SCAN's bands with spin–orbit coupling", "program": "The DFT code and BoltzTraP2 26.3.1", "known_error": "In our only tests with gaps over 1 eV in r²SCAN, on three oxides and TiCoSb, whose gaps reach 2.2 eV, it fell short of all 14 measured coefficients, typically by a third."}, "notes": ["BoltzTraP2 interpolated the bands from 67 k-points that symmetry leaves distinct, and misses further points near the edges by about 2 meV.", "Each mass is that of one parabolic band with as many holes and the same conductivity or Seebeck coefficient.", "The values without an axis are for grains of all orientations side by side.", "While one sign of carrier conducts, the coefficient depends on how the relaxation time changes with energy, and not on its length. The second set of values has scattering in proportion to the density of states, which in doped crystals missed measurements by more, nearly always falling short, and sometimes had the wrong sign.", "Doping only moves the Fermi level in the static crystal's bands, which is crude at 10²¹ per cm³. Phonon drag and polarons are left out, and whether the crystal can be so doped or so heated isn't calculated.", "The remaining notes are on the crystal's structure and ground state.", "The gap in r²SCAN is typically 20 to 30% too narrow, by our tests."], "caution": "Some of these results are doubtful; see the notes after them.", "structure": {"cell": {"a": 10.995, "c": 6.363}, "sites": [["Cs", "2a", 0, 0, 0], ["K", "2b", 0, 0, 0.5], ["Na", "4d", 0, 0.5, 0.25], ["Li", "8h", 0.0747, 0.289, 0], ["Li", "16i", 0.1135, 0.7572, 0.2585], ["Si", "8h", 0.2142, 0.5789, 0], ["O", "8h", 0.0979, 0.6716, 0], ["O", "8h", 0.1626, 0.4383, 0], ["O", "16i", 0.0956, 0.2058, 0.2846]], "relaxed_in": "r²SCAN", "starting_structure": "a calculated one from the Materials Project"}, "values": {"net_doping_per_cm3": [1e+18, 1e+19, 1e+20, 1e+21], "seebeck_coefficient_microvolt_per_K": {"300 K": [704, 506, 309, 125], "600 K": [780, 582, 384, 189], "900 K": [821, 622, 424, 227]}, "seebeck_coefficient_with_scattering_by_density_of_states_microvolt_per_K": {"300 K": [646, 448, 251, 70], "600 K": [733, 534, 336, 144], "900 K": [781, 583, 385, 189]}, "seebeck_coefficient_by_axis_microvolt_per_K": {"a": {"300 K": [703, 505, 308, 123], "600 K": [779, 581, 383, 188], "900 K": [820, 622, 424, 227]}, "c": {"300 K": [706, 508, 311, 129], "600 K": [781, 583, 385, 190], "900 K": [822, 623, 425, 228]}}, "conductivity_over_relaxation_time_1e18_per_ohm_m_s": {"300 K": [0.0053, 0.053, 0.52, 4.1], "600 K": [0.003, 0.03, 0.3, 2.6], "900 K": [0.0021, 0.02, 0.2, 1.9]}, "conductivity_over_relaxation_time_by_axis_1e18_per_ohm_m_s": {"a": {"300 K": [0.0052, 0.052, 0.51, 4.0], "600 K": [0.0029, 0.029, 0.29, 2.5], "900 K": [0.002, 0.02, 0.2, 1.8]}, "c": {"300 K": [0.0056, 0.056, 0.55, 4.4], "600 K": [0.0033, 0.033, 0.32, 2.8], "900 K": [0.0022, 0.022, 0.22, 2.0]}}, "fermi_level_below_the_valence_band_top_eV": {"300 K": [-0.16, -0.1, -0.04, 0.04], "600 K": [-0.38, -0.26, -0.14, -0.01], "900 K": [-0.62, -0.44, -0.26, -0.07]}, "conductivity_mass_in_electron_masses": {"300 K": [5.3, 5.3, 5.4, 6.8], "600 K": [9.2, 9.3, 9.4, 11], "900 K": [14, 14, 14, 15]}, "seebeck_mass_in_electron_masses": {"300 K": [5.1, 5.1, 5.1, 4.8], "600 K": [4.6, 4.6, 4.6, 4.4], "900 K": [4.2, 4.2, 4.2, 4.0]}, "highest_power_factor_over_relaxation_time_1e10_W_per_m_K2_s": {"300 K": 7.3, "600 K": 9.4, "900 K": 9.6}, "doping_at_that_power_factor_per_cm3": {"300 K": 5e+20, "600 K": 1e+21, "900 K": 1e+21}, "seebeck_coefficient_at_that_power_factor_microvolt_per_K": {"300 K": 180, "600 K": 192, "900 K": 227}, "gap_of_these_bands_eV": 5.73}, "ground_state": {"method": "r²SCAN", "program": "dft", "energy_above_hull_meV_per_atom": 0, "magnetic_order": "none"}, "notes_on_the_results": {"notes": ["The holes are so heavy that they may hop rather than move in bands, which the calculation assumes.", "The bands have a gap of 5.73 eV, against a gap of 5.73 eV without spin–orbit coupling.", "Within 0.3 eV of their top, the valence bands have maxima at a point near k = (0.01, 0, 0.35) (2 valleys), at the zone-boundary point k = (0.5, 0.5, 0) (2 valleys, 0.12 eV lower), at a point near k = (0.5, 0.5, 0.28) (4 valleys, 0.20 eV lower), at Γ (one valley, 0.26 eV lower) and further off at other points. Here k is in the reciprocal axes of the conventional cell. Valleys with a barrier of under 15 meV between them count as one.", "The highest power factor is sought among the dopings of 10¹⁷ to 10²¹ per cm³ that give the coefficient the carriers' own sign, and leave the Fermi level within 0.5 eV of the gap. At 900 K it is still rising at one of those limits."]}, "run_times": {"this_property": ["r²SCAN+SOC single point with band energies, 3 runs (36 atoms, 32 k-points): from 21 s (bands at 18 k-points) to 48 s (bands at 54 k-points) on 16 vCPUs (AMD EPYC), summing to 93 s.", "BoltzTraP2, band interpolation and Boltzmann transport (36 atoms, 20 bands, 67 irreducible k-points): 5 s on 4 vCPUs (AMD EPYC).", "BoltzTraP2, band interpolation and search for valleys (36 atoms, 20 bands, 67 irreducible k-points): 3 s on 4 vCPUs (AMD EPYC).", "Together these used 25 vCPU-minutes."]}}